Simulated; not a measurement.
{"formula": "Ca3Zn8", "space_group": "Immm", "property": "electric field gradients and quadrupole couplings", "method": {"name": "r²SCAN", "program": "dft", "known_error": "In our tests on 74 crystals, 83 quadrupole couplings of various elements lay typically 10% from the measured ones, and within 25% four times in five, though small ones can be far off."}, "notes": ["The gradients are for atoms at rest. Vzz is the tensor's principal value of largest size. A coupling is the size of eQVzz/h, for the isotope's tabulated quadrupole moment Q (Stone, IAEA, INDC(NDS)-0833, 2021). A site's number counts its element's sites in the structure's order."], "caution": "Some of these results are doubtful; see the notes after them.", "structure": {"cell": {"a": 3.945, "b": 4.295, "c": 26.316}, "sites": [["Ca", "2a", 0, 0, 0], ["Ca", "4j", 0.5, 0, 0.3515], ["Zn", "4i", 0, 0, 0.2528], ["Zn", "4i", 0, 0, 0.4515], ["Zn", "4j", 0.5, 0, 0.0974], ["Zn", "4j", 0.5, 0, 0.1927]], "relaxed_in": "r²SCAN", "starting_structure": "a calculated one from the Alexandria database"}, "values": {"sites": {"Ca1": {"Vzz_1e21_V_per_m2": -1.06, "asymmetry": 0.02, "isotope": "43Ca", "quadrupole_coupling_size_MHz": 1.05, "highest_NQR_line_MHz": 0.225}, "Ca2": {"Vzz_1e21_V_per_m2": -0.94, "asymmetry": 0.72, "isotope": "43Ca", "quadrupole_coupling_size_MHz": 0.928, "highest_NQR_line_MHz": 0.188}, "Zn1": {"Vzz_1e21_V_per_m2": 2.11, "asymmetry": 0.39, "Vzz_axis": "along a", "isotope": "67Zn", "quadrupole_coupling_size_MHz": 6.22, "highest_NQR_line_MHz": 1.82}, "Zn2": {"Vzz_1e21_V_per_m2": 6.9, "asymmetry": 0.31, "Vzz_axis": "along a", "isotope": "67Zn", "quadrupole_coupling_size_MHz": 20.4, "highest_NQR_line_MHz": 6.0}, "Zn3": {"Vzz_1e21_V_per_m2": 7.09, "asymmetry": 0.13, "Vzz_axis": "along a", "isotope": "67Zn", "quadrupole_coupling_size_MHz": 20.9, "highest_NQR_line_MHz": 6.25}, "Zn4": {"Vzz_1e21_V_per_m2": 1.84, "asymmetry": 0.57, "Vzz_axis": "along a", "isotope": "67Zn", "quadrupole_coupling_size_MHz": 5.42, "highest_NQR_line_MHz": 1.54}}}, "ground_state": {"method": "r²SCAN", "program": "dft", "energy_above_hull_meV_per_atom": 30, "magnetic_order": "none"}, "notes_on_the_results": {"notes": ["At Ca1 and Ca2, a coarser mesh of k-points may change the gradient by up to a quarter, or by 0.04 × 10²¹ V/m² where it is small."]}, "run_times": {"this_property": ["r²SCAN single point with electric field gradients (11 atoms, 960 k-points): 31 s on 16 vCPUs (AMD EPYC).", "r²SCAN single point with electric field gradients (11 atoms, 392 k-points): 19 s on 4 vCPUs (AMD EPYC).", "Together these used 9.5 vCPU-minutes."]}}